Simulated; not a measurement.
{"formula": "La2ScRh4P3", "space_group": "P-4m2", "property": "orbital make-up of the electronic states", "method": {"name": "r²SCAN, with Löwdin's projections of the states", "program": "our DFT code", "known_error": "In our tests on 61 crystals, our DFT code and VASP agreed within 0.05 eV on a centre and 1 point on a share nine times in ten, but another choice of orbitals often changes a share by 10 to 60% of itself, and typically moves a centre by 0.1 eV, or by 0.3 for an early metal's d and 0.7 for a metal's p."}, "notes": ["Our DFT code projects the states on free atoms' orbitals, made orthogonal by Löwdin's method, and our own script averages over energy, so counts and shares are approximate.", "A shell's centre is the mean energy of the middle 80% of its filled states, over all its element's atoms, and its marks are the means around their 10% and 90% points. Its count includes its share of the bonds, so a formally empty shell has one too.", "Energies are from the Fermi level, and states are counted down to −12 eV, or −17 for La 5d, Sc 3d and P 3p. A shell may have gaps between its marks, so its centre is a mean and needn't be a level. Weight in a distant band can pull a mark far out, and the centre too.", "Densities of states are of both spins, and are converged to about 5%, except beside narrow peaks and in dips. Those at the Fermi level are averaged over about 0.1 eV, so beside a steep edge they take in its tail.", "The rest of the states lies in shells that aren't named, such as most elements' outer s, or in no orbital, as between the atoms. Most metals' empty p shells aren't projected on, so their neighbours' counts and shares take in part of that weight.", "The d shells of La and Sc are wide enough to take in part of the neighbours' states, so their weight in the filled states and at the Fermi level can be too high.", "The f shell of La is empty in the free atom, so its count is mixed in from other states, and its weight in the filled states and at the Fermi level depends much on the projection."], "values": {"filled_shells": {"La 5d": {"electrons_per_atom": 2.2, "centre_eV": -2.97, "lower_mark_eV": null, "upper_mark_eV": -0.5}, "La 4f": {"electrons_per_atom": 0.2, "centre_eV": -2.16, "lower_mark_eV": -5.2, "upper_mark_eV": -0.3}, "Sc 3d": {"electrons_per_atom": 1.8, "centre_eV": -2.72, "lower_mark_eV": -6.3, "upper_mark_eV": -0.4}, "Rh 4d": {"electrons_per_atom": 8.3, "centre_eV": -3.1, "lower_mark_eV": -5.4, "upper_mark_eV": -1.4}, "P 3p": {"electrons_per_atom": 3.6, "centre_eV": -4.41, "lower_mark_eV": -6.1, "upper_mark_eV": -1.1}}, "states_at_the_fermi_level_per_eV_per_atom": 0.6, "mean_states_per_eV_per_atom_in_ranges_from_the_fermi_level": {"−1.5 to 0 eV": 0.53, "−0.3 to 0 eV": 0.45, "0 to 0.3 eV": 0.64, "0 to 1.5 eV": 0.54}, "shares_at_the_fermi_level_percent": {"Rh 4d": 37, "La 5d": 24, "P 3p": 15, "Sc 3d": 12, "La 4f": 3, "the rest": 10}, "states_at_the_fermi_level_per_eV_per_atom_of_its_element": {"La 5d": 0.71, "La 4f": 0.093, "Sc 3d": 0.69, "Rh 4d": 0.56, "P 3p": 0.3}}, "structure": {"cell": {"a": 4.037, "c": 10.85}, "sites": [["La", "2g", 0, 0.5, 0.2648], ["Sc", "1a", 0, 0, 0], ["Rh", "1c", 0.5, 0.5, 0.5], ["Rh", "1d", 0, 0, 0.5], ["Rh", "2g", 0, 0.5, 0.848], ["P", "1b", 0.5, 0.5, 0], ["P", "2g", 0, 0.5, 0.6265]], "relaxed_in": "r²SCAN", "starting_structure": "a calculated one from the Alexandria database"}, "ground_state": {"method": "r²SCAN", "program": "our DFT code", "energy_above_hull_meV_per_atom": 88, "magnetic_order": "none"}, "notes_on_the_results": {"notes": ["Part of La 5d lies far down, among the s bands, which pull its lower mark down to −8.1 eV, so that isn't given as a value.", "Within 1.5 eV of the Fermi level the density of states, per eV and atom and averaged over about 0.1 eV, is highest (0.82) at −1.00 eV. Within 1.5 eV of the Fermi level it is lowest (0.27) at +1.15 eV."]}, "run_times": {"this_property": ["Our DFT code, r²SCAN single point with density of states (10 atoms, 324 k-points, 1,536-point k-mesh for the density of states): 45 s on 16 vCPUs (Intel Xeon)."]}}